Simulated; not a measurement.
{"formula": "Sr2SnVO6", "space_group": "P2_1/c", "property": "band gap", "method": {"name": "HSE06, without phonons or spin–orbit coupling, but for the values that name the coupling", "program": "dft", "known_error": "In our tests on seven magnetic oxides of Ti or V, HSE06's gap was 0.9 to 2.2 eV wider than the measured one."}, "notes": ["The least direct gap is taken within one spin.", "HSE06's band edges were sought on its k-mesh, at points where the ground state's bands lie at or near their edges, and where its own levels pointed to a narrower gap. So a place that symmetry doesn't fix is usually taken from those bands, and is only rough.", "Excitations within a partly filled d shell can absorb light far below this gap.", "That is with the moments along c, and is only an estimate, since a magnet's band edges may be other states in the two methods.", "Coordinates of k are in the reciprocal axes of the conventional cell.", "The remaining notes are on the crystal's structure and ground state.", "r²SCAN+U can choose the wrong magnetic order, or give one to a crystal that really has none.", "A U can give moments to a compound with one d electron that really has none, as it does the metal SrVO₃, and VO₂, whose ions really pair."], "structure": {"cell": {"a": 5.597, "b": 5.574, "c": 9.701, "beta": 124.97}, "sites": [["Sr", "4e", 0.2533, 0.0103, 0.7509], ["Sn", "2a", 0, 0, 0], ["V", "2d", 0.5, 0, 0.5], ["O", "4e", 0.2036, 0.0047, 0.2539], ["O", "4e", 0.2735, 0.723, 0.0237], ["O", "4e", 0.2977, 0.2382, 0.0285]], "relaxed_in": "r²SCAN+U (U = 1 eV on V)", "starting_structure": "a calculated one from the Alexandria database"}, "values": {"band_gap_eV": 2.77, "gap_type": "indirect, but nearly direct", "valence_top_at": "near k = (0.1, 0, −0.48)", "conduction_bottom_at": "Γ", "least_direct_gap_eV": 2.8, "least_direct_gap_at": "near k = (0, 0, 0.17)", "band_gap_with_spin_orbit_eV": 2.77, "sizes_of_the_largest_moments_within_atomic_spheres_μB": {"V": 0.79}}, "ground_state": {"method": "r²SCAN+U", "program": "dft", "energy_above_hull_meV_per_atom": 49, "band_gap_eV": 1.11, "band_gap_with_spin_orbit_eV": 1.11, "magnetic_order": "ferromagnetic"}, "notes_on_the_results": {"notes": ["Both edges belong to the majority spin.", "Spin–orbit coupling doesn't change the gap in r²SCAN+U on this structure, and so is taken not to change HSE06's."]}, "run_times": {"this_property": ["HSE06 single point with band energies (20 atoms, 36 k-points, bands at 9 k-points, spin-polarised): 83 s on 16 vCPUs (AMD EPYC)."]}}